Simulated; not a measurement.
{"formula": "CaRhIn4", "space_group": "Pmma", "property": "relaxed structure and formation energy", "method": {"name": "r²SCAN", "program": "dft", "known_error": "On alloys and other crystals with few anions or none in our tests, it missed measured formation enthalpies by 0.05 eV per atom and volumes by 1.5% on average."}, "notes": ["A learned potential took the relaxation's first steps, and DFT finished it. No distortion of lower symmetry was looked for, except any that an order of spins or orbitals brings, so the crystal may be unstable against one.", "The hull is built from a list of measured and predicted phases of these elements, in the same method. Most of those were relaxed by a learned potential and then loosely by DFT, which in a few left the potential's cell as it was.", "In our tests the cohesive energies of 22 transition metals missed by 0.4 eV per atom on average, and a compound carries its elements' errors in proportion.", "The states at the Fermi level are averaged over about 0.1 eV.", "A label such as In1 counts that element's sites, in the structure's order.", "The formation energy is relative to fcc Ca, fcc Rh and tetragonal In.", "Our list of phases has no other structure of this formula, so none was compared."], "structure": {"cell": {"a": 8.681, "b": 4.263, "c": 7.467}, "sites": [["Ca", "2e", 0.25, 0, 0.3991], ["Rh", "2e", 0.25, 0, 0.8072], ["In", "2a", 0, 0, 0], ["In", "2f", 0.25, 0.5, 0.0654], ["In", "4j", 0.0654, 0.5, 0.6863]], "relaxed_in": "r²SCAN", "before_relaxation": {"source": "a calculated one from the Materials Project", "space_group": "Pmma", "cell": {"a": 8.707, "b": 4.278, "c": 7.447}, "sites": [["Ca", "2e", 0.25, 0, 0.3998], ["Rh", "2e", 0.25, 0, 0.8074], ["In", "2a", 0, 0, 0], ["In", "2f", 0.25, 0.5, 0.0662], ["In", "4j", 0.065, 0.5, 0.6875]]}}, "values": {"formation_energy_eV_per_atom": -0.524, "energy_above_hull_meV_per_atom": 0, "cohesive_energy_eV_per_atom": 3.38, "band_gap_eV": 0.0, "states_at_fermi_level_per_eV_per_atom": 0.21, "unenhanced_sommerfeld_coefficient_mJ_per_K2_per_mol_of_atoms": 0.49, "density_g_per_cm3": 7.24, "volume_Å3_per_atom": 23.03, "magnetic_order": "none", "dimensions_of_bonding": 3, "is_polar": false, "nearest_neighbours_Å": {"Rh–In": 2.6, "Ca–Rh": 3.05}, "neighbours": {"Ca": "1 Rh at 3.05 Å and 12 In at 3.28 to 3.69 Å", "Rh": "8 In (2 at 2.60, 4 at 2.82 and 2 at 2.87 Å) and 1 Ca at 3.05 Å", "In1": "2 Rh at 2.60 Å (180° apart), 8 In (4 at 3.08 and 4 at 3.22 Å) and 2 Ca at 3.69 Å [cuboctahedron]", "In2": "2 Rh at 2.87 Å, 8 In (4 at 3.08, 2 at 3.25 and 2 at 3.31 Å) and 2 Ca at 3.28 Å [distorted cuboctahedron]", "In3": "2 Rh at 2.82 Å, 6 In at 3.00 to 3.31 Å and 4 Ca (2 at 3.42 and 2 at 3.53 Å)"}, "lowest_mixture_of_other_formulas": [{"formula": "CaIn2", "space_group": "P6_3/mmc", "share_of_atoms": 0.5, "formation_energy_eV_per_atom": -0.594, "structure_is_from": "the Materials Project"}, {"formula": "RhIn3", "space_group": "P4_2/mnm", "share_of_atoms": 0.296, "formation_energy_eV_per_atom": -0.392, "structure_is_from": "the Materials Project"}, {"formula": "Rh5In6", "space_group": "P-3m1", "share_of_atoms": 0.204, "formation_energy_eV_per_atom": -0.512, "structure_is_from": "our own calculations"}], "energy_above_that_mixture_meV_per_atom": -6}, "notes_on_the_results": {"notes": ["The relaxed crystal is itself among the listed phases, one from the Materials Project, and the Materials Project or the COD lists a sample in its space group.", "No moments survive from a start with parallel spins."]}, "run_times": {"relaxation_and_ground_state": ["r²SCAN single point, 3 runs (12 atoms): from 21 s (112 k-points, spin-polarised, light settings) to 39 s (32 k-points, spin-polarised) on 4 vCPUs (AMD EPYC), summing to 81 s.", "r²SCAN single point (12 atoms, 320 k-points): 12 s on 16 vCPUs (Intel Xeon).", "r²SCAN relaxation (12 atoms, 144 k-points, 5 steps): 32 s on 16 vCPUs (Intel Xeon).", "r²SCAN single point with band energies (12 atoms, 168 k-points, bands at 170 k-points): 14 s on 16 vCPUs (AMD EPYC).", "Together these used 21 vCPU-minutes."]}}